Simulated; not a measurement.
{"material": "amorphous Ta₆₂Ba₁₅Zr₁₃Ge₁₀ oxide", "nominal_atomic_percent": {"Ba": 4.75, "Ge": 3.16, "O": 68.35, "Ta": 19.62, "Zr": 4.11}, "how_its_cells_were_made": "The learned potential PET-MAD-S 1.6 cooled 6 melts of about 102 atoms (starting temperature 4000 to 4500 K) at 88 to 98 K/ps, with its pressure corrected to DFT's, to 45% of their starting temperature, and then to 300 K in a few ps. VASP, in r²SCAN+rVV10 without spin, then relaxed each glass's atoms and volume at 0 K. Springs kept the hot anions from pairing. So fast a quench leaves more disorder than a real glass has, and the composition may really crystallise or unmix.", "cell": "Number 5 of 6. One cell's values scatter about the glass's.", "atoms_in_the_cell": {"Ba": 5, "Ge": 3, "O": 71, "Ta": 20, "Zr": 5}, "structure": {"method": "A learned potential's quench, last relaxed in r²SCAN+rVV10 by our DFT code.", "cubic_cell_side_angstrom": 11.339, "positions_angstrom": {"Ba": [[10.05, 8.74, 11.3], [2.86, 1.9, 9.46], [9.16, 5.01, 0.95], [1.39, 10.61, 5.81], [1.71, 6.11, 9.16]], "Ge": [[9.43, 9.07, 6.89], [10.9, 1.61, 11.22], [0.02, 2.55, 4.22]], "O": [[6.97, 6.56, 3.75], [7.95, 10.35, 1.0], [10.62, 1.49, 6.31], [5.68, 9.1, 10.66], [10.09, 7.48, 7.2], [9.28, 4.2, 8.58], [6.87, 2.03, 6.45], [0.22, 8.16, 4.96], [5.58, 9.1, 2.0], [3.57, 10.74, 10.42], [8.29, 4.15, 3.41], [0.63, 2.82, 8.43], [0.21, 7.85, 2.25], [8.06, 9.41, 3.4], [8.26, 11.26, 6.95], [9.79, 1.69, 3.99], [3.26, 8.84, 5.24], [5.9, 10.89, 8.86], [2.78, 5.0, 1.8], [6.81, 7.16, 0.62], [6.22, 2.06, 8.75], [8.96, 2.0, 7.99], [10.66, 0.69, 9.74], [7.69, 8.72, 6.71], [0.76, 10.09, 11.17], [0.02, 3.83, 5.46], [3.21, 7.5, 3.08], [2.45, 4.1, 10.86], [4.21, 5.88, 5.58], [5.92, 8.84, 4.44], [2.95, 4.38, 7.59], [7.72, 6.82, 9.31], [10.33, 6.51, 9.89], [8.73, 3.46, 6.01], [5.42, 4.77, 1.82], [7.81, 0.38, 4.39], [5.2, 7.95, 8.57], [1.4, 1.48, 4.33], [7.91, 5.53, 6.89], [8.31, 9.96, 9.62], [7.35, 2.85, 1.15], [0.21, 3.36, 2.68], [11.0, 5.27, 7.41], [5.74, 4.32, 7.55], [5.78, 0.71, 0.06], [8.0, 0.97, 10.25], [6.2, 4.26, 4.86], [10.5, 10.25, 2.76], [2.9, 9.9, 1.76], [1.44, 5.99, 4.04], [3.45, 3.28, 4.78], [8.91, 7.57, 2.04], [7.3, 3.93, 9.85], [2.27, 7.53, 0.44], [3.72, 10.85, 7.61], [5.82, 10.97, 5.9], [3.49, 11.29, 4.04], [4.86, 3.11, 11.02], [0.47, 5.43, 1.11], [4.2, 2.05, 6.97], [9.52, 6.4, 4.64], [10.88, 3.38, 11.27], [9.53, 9.74, 5.28], [9.8, 1.07, 1.1], [10.35, 10.09, 7.99], [4.69, 6.01, 10.56], [2.73, 8.61, 9.45], [2.77, 2.52, 1.99], [1.76, 6.8, 6.55], [5.22, 1.89, 3.2], [1.26, 1.68, 0.29]], "Ta": [[4.13, 4.67, 0.44], [5.52, 0.79, 7.35], [7.24, 9.89, 5.23], [8.73, 1.47, 5.77], [1.63, 6.68, 2.04], [2.41, 9.48, 0.02], [4.26, 9.64, 8.95], [9.33, 6.13, 8.4], [7.41, 3.52, 7.86], [3.33, 1.81, 3.61], [10.64, 3.27, 7.35], [6.87, 10.65, 10.86], [6.1, 7.26, 10.14], [7.02, 7.96, 2.47], [1.27, 3.57, 1.09], [4.22, 4.07, 6.4], [6.67, 2.4, 10.8], [2.87, 7.02, 5.04], [7.87, 5.26, 4.91], [9.14, 0.14, 8.76]], "Zr": [[10.1, 8.44, 3.59], [4.08, 9.45, 3.34], [0.02, 6.19, 5.58], [9.02, 0.06, 2.59], [6.36, 3.46, 2.96]]}}, "density": {"method": "The volume that VASP's r²SCAN+rVV10 gave after the learned potential's quench.", "known_error": "It was 4% from the measured density (root mean square) in 45 oxide glasses and dense films.", "g_per_cm3": 6.97}, "thermal_conductivity": {"method": "Calculated by the harmonic theory of Allen and Feldman, in r²SCAN+rVV10 without spin, by our plane-wave PAW DFT code. That relaxed the cell's atoms again at its volume, to 0.003 eV/Å, and found its force constants by perturbation theory, at 500 eV and Γ. They were interpolated to 4×4×4 wavevectors, with the long-ranged forces of the Born charges. A mode's diffusivity sums its couplings to the others by the heat flux, and we gave that sum's delta function a Gaussian's standard deviation of 1 meV, which is four spacings of the lower half of the modes. The modes have Bose–Einstein statistics, and the structure is frozen at every temperature. Anharmonicity, the long free paths of sound waves, any electrons' heat and a film's interfaces are left out.", "known_error": "It usually reads low, and it failed its check on films. For about 55 bulk oxide glasses at room temperature, it gave a median 0.8 of the measured value, and 0.65 to 1.1 for eight in ten. About a quarter of those were measured as diffusivities, which we multiplied by our own heat capacities. For 19 oxide and nitride films the median was 0.8 too, but that range was 0.5 to 1.6, and it predicted the changes between one laboratory's films no better than assuming none. In–Zn and In–Ga–Zn oxides read 0.45 to 0.75, and no oxide of Hf or Zr could be checked. Other temperatures are nearly unchecked, and the cold values can be much lower still, as Si₃N₄'s was at 100 K.", "at_300_k_w_per_m_k": 0.594, "along_x_y_and_z_at_300_k_w_per_m_k": [0.541, 0.654, 0.587], "by_temperature_w_per_m_k": {"100 K": 0.31, "150 K": 0.415, "200 K": 0.493, "250 K": 0.551, "300 K": 0.594, "400 K": 0.65, "500 K": 0.681, "600 K": 0.701}}, "dielectric_response": {"method": "Perturbation theory in r²SCAN+rVV10 by our DFT code, on a shifted 2×2×2 mesh, with the ions' part from the harmonic modes at Γ. One soft mode can dominate that part in a cell.", "known_error": "These weren't themselves checked against measurements. In 356 oxide cells both constants were a median 2% above those of a method in VASP, whose static constant erred by about 25% against measured oxides. That one was 1.6 to 1.8 times too high for five of nine films with much La or Zr, and only 0.4 to 0.6 of the four highest measured constants, those of Nb₂O₅, SrTa₂O₆, LaLuO₃ and a bismuth borate.", "electronic_dielectric_constant": 4.07, "static_dielectric_constant": 17.3, "mean_born_charges_e": {"Ba": 2.95, "Ge": 3.7, "O": -2.32, "Ta": 5.67, "Zr": 5.09}}, "run_times": ["r²SCAN+rVV10 relaxation, perturbation theory with a field and Allen–Feldman sums in our DFT code (104 atoms): 611 s on 16 vCPUs (AMD EPYC)."]}